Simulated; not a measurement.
{"formula": "Tl5InO4", "space_group": "C2/m", "property": "band gap", "method": {"name": "HSE06, without phonons or spin–orbit coupling, but for the values that name the coupling", "program": "dft", "known_error": "In our tests on 27 semiconductors to which it gave under 1 eV, HSE06 missed the measured gap by 0.2 eV on average."}, "notes": ["HSE06's band edges were sought on its k-mesh, at points where the ground state's bands lie at or near their edges, and where its own levels pointed to a narrower gap. So a place that symmetry doesn't fix is usually taken from those bands, and is only rough.", "The change that spin–orbit coupling makes to the gap is from HSE06 made self-consistent with it.", "In our tests on 16 gaps under 4 eV, HSE06 with the coupling was 0.2 eV narrower than measured on average, and it can be 1 eV narrower in an ionic crystal.", "Coordinates of k are in the reciprocal axes of the conventional cell."], "values": {"band_gap_eV": 0.68, "gap_type": "indirect", "valence_top_at": "near k = (0.19, 0.46, −0.47)", "conduction_bottom_at": "zone-boundary point k = (1, 0, 0)", "least_direct_gap_eV": 1.29, "least_direct_gap_at": "near k = (0.29, 0.45, −0.14)", "band_gap_with_spin_orbit_eV": 0.61, "least_direct_gap_with_spin_orbit_eV": 1.18}, "structure": {"cell": {"a": 16.107, "b": 3.368, "c": 7.508, "beta": 102.33}, "sites": [["Tl", "2a", 0, 0, 0], ["Tl", "4i", 0.3363, 0, 0.2], ["Tl", "4i", 0.3458, 0, 0.6762], ["In", "2c", 0, 0, 0.5], ["O", "4i", 0.1382, 0, 0.5484], ["O", "4i", 0.4948, 0, 0.3041]], "relaxed_in": "r²SCAN+rVV10", "starting_structure": "a calculated one from the Alexandria database"}, "ground_state": {"method": "r²SCAN+rVV10", "program": "dft", "energy_above_hull_meV_per_atom": 22, "band_gap_eV": 0.49, "band_gap_with_spin_orbit_eV": 0.42, "magnetic_order": "none"}, "run_times": {"this_property": ["HSE06 single point with band energies, 2 runs (10 atoms): 13 s (25 k-points, bands at 3 k-points) and 39 s (96 k-points, bands at 6 k-points) on 16 vCPUs (Intel Xeon).", "HSE06+SOC single point with band energies (10 atoms, 25 k-points, bands at 3 k-points): 79 s on 16 vCPUs (Intel Xeon).", "Together these used 35 vCPU-minutes."]}}